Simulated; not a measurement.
{"formula": "GaGeS3", "space_group": "C2/m", "property": "spin–orbit splittings at the band edges", "method": {"name": "r²SCAN with spin–orbit coupling", "program": "dft", "known_error": "In our tests on 11 semiconductors with no atom heavier than tellurium, r²SCAN's split-off energies were typically 5% under the measured ones (in Carrier and Wei, arXiv:cond-mat/0403409), while its gaps are usually too narrow, and its spin splittings have had only one test against measurement (Sakano et al., arXiv:1205.3005)."}, "notes": ["The bands, and so the gap, were made self-consistent with spin–orbit coupling, with no atom moved.", "The crystal has an inversion, which with time reversal keeps every level twofold, so no band's spins are split.", "Coordinates of k are in the reciprocal axes of the conventional cell.", "The remaining notes are on the crystal's structure and ground state.", "The gap in r²SCAN+rVV10 is typically 20 to 30% too narrow, by our tests."], "values": {"r²SCAN_gap_without_the_coupling_eV": 1.67, "r²SCAN_gap_with_the_coupling_eV": 1.67, "valence_top_at": "near k = (0, 0.17, 0)", "conduction_bottom_at": "Γ", "valence_spin_splitting_meV": 0, "valence_spin_splitting_coefficient_α_eV_Å": 0, "conduction_spin_splitting_meV": 0, "conduction_spin_splitting_coefficient_α_eV_Å": 0}, "structure": {"cell": {"a": 13.516, "b": 3.467, "c": 9.367, "beta": 98.16}, "sites": [["Ga", "4i", 0.0811, 0, 0.4607], ["Ge", "4i", 0.4115, 0, 0.2037], ["S", "4i", 0.1338, 0, 0.9404], ["S", "4i", 0.3232, 0, 0.3893], ["S", "4i", 0.4231, 0, 0.7263]], "relaxed_in": "r²SCAN+rVV10", "starting_structure": "a calculated one from the Alexandria database"}, "ground_state": {"method": "r²SCAN+rVV10", "program": "dft", "energy_above_hull_meV_per_atom": 103, "magnetic_order": "none"}, "notes_on_the_results": {"notes": ["Without the coupling, neither edge is a threefold level that lies clear of the other bands, so no split-off energy is given."]}, "run_times": {"this_property": ["r²SCAN single point, 2 runs (10 atoms): 7 s (60 k-points) and 17 s (180 k-points) on 4 vCPUs (AMD EPYC).", "r²SCAN single point with band energies (10 atoms, 60 k-points, bands at 89 k-points): 7 s on 16 vCPUs (AMD EPYC).", "r²SCAN single point with band energies, 2 runs (10 atoms, 60 k-points): 7 s (bands at 13 k-points) and 8 s (bands at 11 k-points) on 4 vCPUs (AMD EPYC).", "r²SCAN+SOC single point with band energies (10 atoms, 60 k-points, with a search for the band edges over many further k-points): 11 s on 16 vCPUs (AMD EPYC).", "Together these used 7.4 vCPU-minutes."]}}